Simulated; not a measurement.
{"formula": "C18H12BrN5O", "space_group": "P-1", "property": "spin–orbit splittings at the band edges", "method": {"name": "r²SCAN with spin–orbit coupling", "program": "dft", "known_error": "In our tests on 11 semiconductors with no atom heavier than tellurium, r²SCAN's split-off energies were typically 5% under the measured ones (in Carrier and Wei, arXiv:cond-mat/0403409), while its gaps are usually too narrow, and its spin splittings have had only one test against measurement (Sakano et al., arXiv:1205.3005)."}, "notes": ["The bands, and so the gap, were made self-consistent with spin–orbit coupling, with no atom moved.", "The crystal has an inversion, which with time reversal keeps every level twofold, so no band's spins are split.", "Coordinates of k are in the reciprocal axes of the conventional cell.", "The remaining notes are on the crystal's structure and ground state.", "In a crystal of molecules, the gap in r²SCAN+rVV10 was typically 35 to 45% narrower than by G₀W₀ in our tests."], "structure": {"cell": {"a": 6.706, "b": 7.824, "c": 15.128, "alpha": 87.2, "beta": 84.18, "gamma": 77.11}, "sites": [["C", "2i", 0.0344, 0.4647, 0.2014], ["C", "2i", 0.0506, 0.693, 0.7728], ["C", "2i", 0.0824, 0.1406, 0.1806], ["C", "2i", 0.1611, 0.1793, 0.0862], ["C", "2i", 0.1794, 0.9814, 0.3241], ["C", "2i", 0.1986, 0.3437, 0.0596], ["C", "2i", 0.2109, 0.0486, 0.0233], ["C", "2i", 0.2583, 0.0558, 0.2363], ["C", "2i", 0.2639, 0.6652, 0.7928], ["C", "2i", 0.2534, 0.8343, 0.4688], ["C", "2i", 0.284, 0.3792, 0.9752], ["C", "2i", 0.293, 0.0821, 0.9378], ["C", "2i", 0.3306, 0.2468, 0.9139], ["C", "2i", 0.3231, 0.233, 0.5774], ["C", "2i", 0.3297, 0.8882, 0.385], ["C", "2i", 0.3854, 0.7498, 0.5294], ["C", "2i", 0.4042, 0.2828, 0.4946], ["C", "2i", 0.4578, 0.146, 0.6372], ["H", "2i", -0.0141, 0.0456, 0.1796], ["H", "2i", 0.0509, 0.7146, 0.7009], ["H", "2i", 0.089, 0.8604, 0.486], ["H", "2i", 0.1872, 0.9186, 0.0421], ["H", "2i", 0.1593, 0.2585, 0.5955], ["H", "2i", 0.314, 0.5078, 0.9588], ["H", "2i", 0.3319, -0.0227, 0.8905], ["H", "2i", 0.3529, 0.1484, 0.2481], ["H", "2i", 0.3272, 0.7098, 0.5946], ["H", "2i", 0.3584, 0.9484, 0.1991], ["H", "2i", 0.3971, 0.2741, 0.8478], ["H", "2i", 0.3927, 0.1045, 0.701], ["O", "2i", -0.0053, 1.0002, 0.3443], ["N", "2i", 0.0176, 0.6104, 0.2442], ["N", "2i", 0.1212, 0.71, 0.1898], ["N", "2i", 0.1445, 0.4755, 0.1231], ["N", "2i", 0.1982, 0.6311, 0.1168], ["N", "2i", 0.432, 0.6491, 0.8087], ["Br", "2i", 0.2259, 0.4005, 0.4105]], "relaxed_in": "r²SCAN+rVV10", "starting_structure": "a measured one from the Crystallography Open Database"}, "values": {"r²SCAN_gap_without_the_coupling_eV": 3.36, "r²SCAN_gap_with_the_coupling_eV": 3.35, "valence_top_at": "zone-boundary point k = (0, 0.5, 0)", "conduction_bottom_at": "Γ", "valence_spin_splitting_meV": 0, "valence_spin_splitting_coefficient_α_eV_Å": 0, "conduction_spin_splitting_meV": 0, "conduction_spin_splitting_coefficient_α_eV_Å": 0}, "ground_state": {"method": "r²SCAN+rVV10", "program": "dft", "energy_above_hull_meV_per_atom": 323, "magnetic_order": "none"}, "notes_on_the_results": {"notes": ["Without the coupling, neither edge is a threefold level that lies clear of the other bands, so no split-off energy is given."]}, "run_times": {"this_property": ["r²SCAN single point, 2 runs (74 atoms): 21 s (18 k-points) and 49 s (60 k-points) on 16 vCPUs (Intel Xeon).", "r²SCAN single point with band energies, 3 runs (74 atoms, 18 k-points): from 36 s (bands at 15 k-points) to 60 s (bands at 59 k-points) on 16 vCPUs (Intel Xeon), summing to 2.4 min.", "r²SCAN+SOC single point with band energies (74 atoms, 18 k-points, with a search for the band edges over many further k-points): 83 s on 16 vCPUs (Intel Xeon).", "Together these used 79 vCPU-minutes."]}}